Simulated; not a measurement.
{"material": "amorphous SiO₂/largely crystalline HfO₂ with an oxide layer of 75% Gd and 25% Be", "family": "dipole layers between amorphous silica and largely crystalline hafnia", "design": {"dopant": "Be", "codopant": "Gd", "share": 75}, "added_cations_1e14_per_cm2": {"Be": 1.81, "Gd": 5.44}, "method": "Learned potentials made this structure. NEP89 quenched the two films, and PET-MAD relaxed them, and then, with every mass set to 25 u, melted the middle of the stack at 5000 K, held it at 3200 K for 4.5 ps, cooled it to 1400 K in 9 ps and then to 100 K, and relaxed it. r²SCAN in VASP at 420 eV (PAW, Γ point, dipole correction) then relaxed it for up to 12 steps, towards 0.12 eV/Å. Atoms tagged 0 stayed where the potentials put them, and those tagged 2 moved as one body. A threshold shift is the vacuum step of a blank, which is the same stack with a layer of HfO₂, less this stack's. The learned potential is poor for open 4f shells, so it melted Y in place of Gd, and only the DFT relaxation tells the two apart. There Gd is trivalent, with its 4f electrons held in the core, so their levels are left out of the gap. Our DFT code has no PAW file of Eu, Gd or Yb with 4f in the core, so VASP calculated these cells. The undoped ones are our DFT code's.", "check_against_measurements": "This method missed its check: for six elements, differences between mean shifts were 0.32 V off, where 0.25 was allowed and predicting no change gives 0.44. That supports a large change's direction, and not its size. The other quantities are unchecked. No measured shift was compared for Be. Measured with Gd alone, in other stacks: about −0.35 V from a cap of unknown dose, though +0.11 V without the gate's silicon overlayer (Caraveo-Frescas et al., Applied Physics Letters, 2012).", "limits": "There is no silicon channel, gate metal or fixed charge, and the layer was put at the interface by hand. The potentials have no explicit long-range electrostatics. PET-MAD's energies favour large dipoles more than r²SCAN's do, so it probably exaggerates differences between layers. The slab's free faces can set its gap. The melt's height is fixed by an assumed volume for each oxide, which the added thickness mostly repeats.", "note": "This is one small glass. Its step scatters from glass to glass by 0.6 to 1.2 V, depending on the layer, so only the mean of many is a prediction. A state's shares are of its weight inside VASP's PAW spheres, and another division would give other shares.", "zero_of_the_shifts": "The blank only adds HfO₂ to HfO₂, which should shift nothing, yet its vacuum step lies 0.26 ± 0.05 V from that of the stack with no layer, for an unknown cause. So the zero of these shifts is unsure by about that much, and those from the blank were mostly more negative than the measured ones.", "threshold_shift_of_all_cells_V": {"mean": -0.339, "standard_error": 0.062, "cells": 125, "mean_from_the_stack_with_no_layer": -0.072}, "r2SCAN": {"vacuum_step_hafnia_less_silica_eV": -0.717, "slab_gap_eV": 4.149, "highest_filled_state_shares": {"Si": 0.0, "O": 0.95, "Hf": 0.05, "Gd": 0.0, "Be": 0.0}, "lowest_empty_state_shares": {"Si": 0.0, "O": 0.17, "Hf": 0.57, "Gd": 0.25, "Be": 0.01}, "threshold_shift_V": -0.679, "largest_force_left_eV_per_angstrom": 0.121, "dopants": {"Be": {"effective_coordination_number": 2.97, "oxygen_bond_angstrom": 1.553, "share_of_its_oxygens_on_Si": 0.33, "share_of_its_oxygens_on_Hf": 0.67}, "Gd": {"effective_coordination_number": 5.51, "oxygen_bond_angstrom": 2.307, "share_of_its_oxygens_on_Si": 0.54, "share_of_its_oxygens_on_Hf": 0.5}}, "Si_O_Si_bridges": 41, "oxygens_on_one_Si": 14, "O_O_bonds": 0}, "structure_from_the_learned_potentials": {"cell_angstrom": [10.5, 10.5, 28.0], "elements": "Si O O Si O O O O O O O O O O Si O O O O Si O Si O Si O O O Si O O Si O Si Si O O O O O Si O O Si Si Si Si Si O O O O O O Si Si O O O Si Si Si Si O O O O O O Si Si O O O O Hf O O Hf Hf O O Hf O O O O O Hf Hf O O Hf Hf O O Hf O O O O O Hf O O O Hf Hf Hf O O Hf O O O Hf O O O O O O O O Hf O Hf Hf Hf Hf O O O O O O O O Hf Hf Hf Hf O O O Gd Gd O O O Gd Be Gd Gd O Gd O O O O O O Be O", "tags": "1001111100110100100000001010110110011001000101000001100100111100111110012212212222211111122211212111212122211212122211221122112121112212122211111111111111111111111", "positions_angstrom": [[5.231, 5.246, 9.623], [6.033, 1.217, 6.064], [3.886, 8.082, 8.379], [3.302, 10.075, 14.443], [6.532, 0.638, 12.825], [0.18, 6.91, 11.59], [0.224, 0.52, 8.961], [6.415, 4.346, 10.25], [4.447, 2.524, 7.79], [1.002, 2.716, 5.027], [0.512, 2.384, 13.867], [4.803, 2.449, 11.782], [8.086, 0.843, 7.749], [1.353, 7.994, 9.465], [3.244, 1.565, 8.32], [6.092, 9.52, 7.596], [3.907, 4.834, 12.442], [9.304, 9.105, 7.798], [6.905, 5.936, 5.792], [1.547, 9.244, 5.63], [5.449, 5.414, 8.042], [9.769, 4.477, 8.259], [0.288, 3.91, 7.159], [2.596, 6.413, 5.753], [5.224, 2.416, 14.406], [10.462, 9.365, 5.351], [8.54, 0.654, 10.152], [6.982, 0.121, 6.766], [5.784, 8.651, 17.026], [5.346, 6.693, 10.367], [2.14, 1.703, 5.641], [8.442, 5.485, 11.364], [5.934, 8.095, 11.041], [4.805, 9.402, 8.567], [7.857, 9.764, 5.697], [9.118, 3.163, 9.073], [2.299, 8.564, 11.752], [8.753, 5.523, 7.569], [1.642, 5.239, 5.155], [0.712, 3.047, 12.45], [5.622, 3.816, 5.891], [9.032, 7.354, 5.734], [8.516, 5.862, 6.005], [5.185, 1.456, 13.038], [4.952, 2.414, 6.239], [9.019, 2.21, 10.387], [9.152, 8.893, 6.163], [4.192, 6.049, 5.734], [2.104, 0.169, 5.089], [2.278, 7.878, 5.048], [9.487, 4.816, 5.144], [2.874, 1.826, 9.827], [10.421, 9.478, 11.363], [5.515, 5.344, 6.406], [2.284, 7.912, 8.131], [5.258, 9.305, 10.131], [2.138, 6.531, 7.308], [2.01, 1.713, 7.278], [9.234, 0.059, 8.637], [0.895, 8.226, 11.03], [10.031, 5.53, 11.11], [7.334, 4.316, 11.563], [3.814, 0.082, 8.157], [1.738, 9.137, 7.234], [10.432, 5.248, 9.557], [8.08, 2.872, 11.53], [3.868, 4.401, 10.006], [2.244, 2.932, 11.948], [3.67, 3.554, 11.412], [0.465, 4.179, 5.569], [3.65, 2.209, 5.292], [7.494, 8.406, 11.169], [7.23, 10.106, 22.907], [1.983, 3.094, 22.924], [9.072, 9.33, 16.288], [1.983, 10.099, 22.912], [4.426, 6.592, 22.973], [7.042, 8.358, 18.697], [5.855, 3.095, 21.433], [9.67, 3.098, 22.97], [7.23, 3.102, 22.9], [0.61, 10.1, 21.44], [9.672, 6.602, 22.964], [2.46, 7.284, 17.011], [2.116, 6.375, 14.549], [7.927, 9.011, 14.575], [5.4, 7.94, 12.579], [4.029, 2.462, 16.177], [10.282, 2.271, 15.756], [1.982, 6.602, 22.923], [4.426, 3.089, 22.968], [0.612, 3.101, 21.449], [1.472, 4.869, 18.818], [1.017, 3.017, 19.361], [9.995, 4.849, 21.155], [1.599, 8.48, 18.677], [2.019, 8.347, 20.961], [0.691, 10.157, 19.357], [5.984, 10.136, 19.273], [3.706, 1.778, 18.056], [7.267, 8.349, 20.956], [3.342, 5.52, 15.985], [9.993, 8.351, 21.149], [3.856, 8.547, 14.6], [2.022, 4.852, 20.968], [8.525, 8.35, 22.538], [3.274, 1.342, 22.546], [7.363, 1.403, 18.675], [1.212, 1.677, 16.961], [7.268, 4.857, 20.952], [4.794, 10.338, 17.6], [4.426, 10.092, 22.971], [10.307, 4.785, 17.612], [9.672, 10.1, 22.964], [8.522, 1.35, 22.535], [7.266, 1.35, 20.949], [8.208, 10.054, 17.987], [9.334, 0.631, 15.469], [9.994, 1.353, 21.151], [4.739, 1.343, 21.149], [3.093, 9.803, 18.509], [3.267, 5.014, 18.056], [4.744, 4.846, 21.158], [3.274, 8.342, 22.546], [5.113, 4.162, 16.487], [9.02, 5.949, 16.312], [8.522, 4.849, 22.538], [1.435, 8.058, 15.45], [5.856, 10.095, 21.438], [9.123, 3.931, 15.397], [6.142, 2.906, 19.357], [1.706, 9.822, 14.482], [2.018, 1.354, 20.961], [4.742, 8.343, 21.155], [0.5, 9.034, 17.041], [7.232, 6.601, 22.917], [8.903, 2.388, 17.889], [0.613, 6.6, 21.446], [5.861, 6.596, 21.443], [3.278, 4.843, 22.551], [1.876, 1.24, 18.754], [6.084, 1.362, 17.091], [5.975, 6.78, 19.291], [3.843, 0.374, 15.772], [8.254, 9.878, 12.447], [6.13, 7.826, 14.82], [6.559, 4.49, 12.982], [0.844, 6.694, 19.336], [3.846, 0.461, 13.188], [5.698, 4.783, 18.552], [8.972, 3.906, 17.916], [1.464, 0.528, 10.725], [3.398, 7.043, 12.858], [10.452, 2.087, 11.276], [6.958, 3.892, 15.236], [4.785, 5.906, 14.536], [0.175, 4.516, 12.192], [7.38, 6.052, 15.216], [7.708, 4.734, 17.54], [10.053, 7.425, 15.344], [8.404, 7.548, 17.452], [5.122, 4.952, 13.342], [2.634, 3.737, 15.627]]}, "structure_after_r2SCAN": {"cell_angstrom": [10.5, 10.5, 28.0], "elements": "Si O O Si O O O O O O O O O O Si O O O O Si O Si O Si O O O Si O O Si O Si Si O O O O O Si O O Si Si Si Si Si O O O O O O Si Si O O O Si Si Si Si O O O O O O Si Si O O O O Hf O O Hf Hf O O Hf O O O O O Hf Hf O O Hf Hf O O Hf O O O O O Hf O O O Hf Hf Hf O O Hf O O O Hf O O O O O O O O Hf O Hf Hf Hf Hf O O O O O O O O Hf Hf Hf Hf O O O Gd Gd O O O Gd Be Gd Gd O Gd O O O O O O Be O", "tags": "1001111100110100100000001010110110011001000101000001100100111100111110012212212222211111122211212111212122211212122211221122112121112212122211111111111111111111111", "positions_angstrom": [[5.158, 5.224, 9.596], [6.033, 1.217, 6.064], [3.886, 8.082, 8.379], [3.213, 10.042, 14.129], [6.435, 0.631, 12.774], [0.197, 6.891, 11.574], [0.261, 0.508, 9.008], [6.391, 4.396, 10.21], [4.447, 2.524, 7.79], [1.002, 2.716, 5.027], [0.468, 2.283, 13.782], [4.798, 2.328, 11.468], [8.086, 0.843, 7.749], [1.294, 7.886, 9.404], [3.244, 1.565, 8.32], [6.092, 9.52, 7.596], [3.818, 4.628, 12.199], [9.304, 9.105, 7.798], [6.905, 5.936, 5.792], [1.547, 9.244, 5.63], [5.449, 5.414, 8.042], [9.769, 4.477, 8.259], [0.288, 3.91, 7.159], [2.596, 6.413, 5.753], [4.87, 2.43, 14.106], [10.462, 9.365, 5.351], [8.53, 0.628, 10.104], [6.982, 0.121, 6.766], [5.761, 8.729, 16.717], [5.167, 6.675, 10.382], [2.14, 1.703, 5.641], [8.444, 5.42, 11.421], [5.933, 8.064, 10.949], [4.805, 9.402, 8.567], [7.857, 9.764, 5.697], [9.11, 3.15, 9.029], [2.253, 8.662, 11.582], [8.753, 5.523, 7.569], [1.642, 5.239, 5.155], [0.687, 2.997, 12.404], [5.622, 3.816, 5.891], [9.032, 7.354, 5.734], [8.516, 5.862, 6.005], [5.054, 1.419, 12.796], [4.952, 2.414, 6.239], [9.012, 2.184, 10.331], [9.152, 8.893, 6.163], [4.192, 6.049, 5.734], [2.104, 0.169, 5.089], [2.278, 7.878, 5.048], [9.487, 4.816, 5.144], [2.87, 1.937, 9.82], [10.344, 9.45, 11.269], [5.515, 5.344, 6.406], [2.284, 7.912, 8.131], [5.26, 9.316, 10.112], [2.138, 6.531, 7.308], [2.01, 1.713, 7.278], [9.275, 0.062, 8.627], [0.83, 8.218, 10.935], [10.027, 5.507, 11.126], [7.297, 4.265, 11.525], [3.814, 0.082, 8.157], [1.738, 9.137, 7.234], [10.416, 5.226, 9.569], [8.03, 2.821, 11.445], [3.786, 4.363, 9.806], [2.21, 2.745, 11.92], [3.562, 3.342, 11.11], [0.465, 4.179, 5.569], [3.65, 2.209, 5.292], [7.504, 8.3, 10.99], [7.333, 10.119, 22.516], [2.086, 3.108, 22.533], [9.086, 9.276, 16.034], [2.086, 10.112, 22.521], [4.529, 6.605, 22.582], [7.016, 8.369, 18.344], [5.958, 3.108, 21.042], [9.773, 3.112, 22.579], [7.333, 3.115, 22.509], [0.713, 10.113, 21.049], [9.775, 6.615, 22.573], [2.461, 7.331, 16.632], [2.038, 6.417, 14.176], [7.92, 8.982, 14.361], [5.405, 8.022, 12.474], [3.551, 2.488, 15.785], [10.258, 2.269, 15.656], [2.085, 6.615, 22.532], [4.529, 3.103, 22.577], [0.715, 3.114, 21.058], [1.397, 4.889, 18.466], [1.075, 3.0, 18.977], [10.098, 4.863, 20.764], [1.7, 8.502, 18.289], [2.122, 8.36, 20.569], [0.808, 10.196, 18.973], [6.025, 10.199, 18.902], [3.824, 1.841, 17.687], [7.37, 8.362, 20.564], [3.227, 5.575, 15.641], [10.096, 8.364, 20.758], [3.709, 8.513, 14.331], [2.125, 4.865, 20.576], [8.628, 8.363, 22.146], [3.377, 1.355, 22.154], [7.467, 1.378, 18.351], [1.503, 1.741, 16.553], [7.371, 4.87, 20.56], [4.879, 10.488, 17.208], [4.528, 10.105, 22.58], [10.207, 4.818, 17.309], [9.774, 10.113, 22.572], [8.624, 1.363, 22.143], [7.368, 1.364, 20.558], [8.295, 9.999, 17.769], [9.349, 0.621, 15.329], [10.097, 1.366, 20.759], [4.842, 1.356, 20.758], [3.177, 9.864, 18.115], [3.164, 5.078, 17.721], [4.847, 4.859, 20.767], [3.377, 8.355, 22.155], [4.839, 4.085, 16.118], [8.92, 5.894, 15.914], [8.625, 4.863, 22.146], [1.393, 8.07, 15.079], [5.959, 10.109, 21.047], [9.081, 3.85, 15.123], [6.234, 2.888, 18.99], [1.602, 9.876, 14.147], [2.121, 1.368, 20.57], [4.845, 8.357, 20.764], [0.516, 9.019, 16.715], [7.335, 6.614, 22.525], [9.02, 2.396, 17.567], [0.716, 6.614, 21.055], [5.964, 6.609, 21.052], [3.38, 4.856, 22.16], [2.024, 1.242, 18.442], [6.32, 1.36, 16.703], [6.012, 6.756, 18.922], [3.796, 0.38, 15.423], [8.197, 9.862, 12.303], [6.091, 7.768, 14.626], [6.447, 4.324, 12.892], [0.897, 6.746, 18.968], [3.72, 0.387, 12.82], [5.54, 4.734, 18.197], [8.908, 3.926, 17.588], [1.547, 0.483, 10.908], [3.418, 6.931, 12.499], [10.413, 2.07, 11.231], [6.85, 3.6, 15.109], [4.66, 5.885, 14.209], [0.239, 4.497, 12.169], [7.27, 5.919, 14.907], [7.598, 4.637, 17.179], [10.012, 7.39, 15.046], [8.292, 7.512, 17.056], [4.969, 4.72, 13.179], [2.292, 3.921, 15.3]]}, "run_times": ["melt and quench of 2 cells with the learned potential PET-MAD, 64 runs (163 atoms): 2,070 to 7,181 s each on 4 vCPUs (AMD EPYC, Intel Xeon).", "r²SCAN relaxation in VASP, 127 runs (163 atoms): 736 to 7,932 s each on 16 vCPUs (AMD EPYC, Intel Xeon).", "HSE06 single point in VASP, 4 runs (163 atoms): 1,262 to 3,246 s each on 16 vCPUs (AMD EPYC)."]}